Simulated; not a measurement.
{"formula": "Sr2MnAlO5", "space_group": "Ima2", "property": "band gap", "method": {"name": "HSE06, without phonons or spin–orbit coupling", "program": "dft", "known_error": "In our tests on 44 magnetic insulators of 3d metals, HSE06 missed the measured gap, mostly an edge of absorption, by 0.7 eV on average, and was usually too wide."}, "notes": ["Excitations within a partly filled d shell can absorb light far below this gap.", "Coordinates of k are in the reciprocal axes of the conventional cell.", "The remaining notes are on the crystal's structure and ground state.", "r²SCAN+U can choose the wrong magnetic order, or give one to a crystal that really has none."], "caution": "The crystal's structure or ground state is in some doubt; see the notes after the results.", "structure": {"cell": {"a": 15.853, "b": 5.549, "c": 5.356}, "sites": [["Sr", "8c", 0.1144, 0.0157, 0], ["Mn", "4a", 0, 0, 0.4969], ["Al", "4b", 0.25, 0.5732, 0.0316], ["O", "4b", 0.25, 0.657, 0.3524], ["O", "8c", 0.0065, 0.7481, 0.248], ["O", "8c", 0.15, 0.0531, 0.4809]], "relaxed_in": "r²SCAN+U (U = 1.7 eV on Mn)", "starting_structure": "a guess, made by putting other elements into another crystal's structure, and relaxing or resizing it with learned potentials"}, "values": {"band_gap_eV": 2.87, "gap_type": "indirect", "valence_top_at": "zone-boundary point k = (0.5, 0.5, 0)", "conduction_bottom_at": "Γ", "least_direct_gap_eV": 2.99, "least_direct_gap_at": "Γ", "sizes_of_the_largest_moments_within_atomic_spheres_μB": {"Mn": 3.28}}, "ground_state": {"method": "r²SCAN+U", "program": "dft", "energy_above_hull_meV_per_atom": 3, "band_gap_eV": 1.47, "magnetic_order": "antiferromagnetic"}, "notes_on_the_results": {"notes": ["The remaining notes are on the crystal's structure and ground state.", "Against the structure on which the magnetic orders were first compared, the lowest one's relaxation strains the crystal by up to 2.3% and shifts atoms by up to 0.07 Å."]}, "run_times": {"this_property": ["HSE06 single point with band energies (18 atoms, 32 k-points, bands at 3 k-points, spin-polarised): 84 s on 16 vCPUs (AMD EPYC)."]}}